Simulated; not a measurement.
{"formula": "Hg3CdS4", "space_group": "Pmn2_1", "property": "point defect", "of": {"defect": "La on Hg's site", "site": ["Hg", "2a", 0, 0.1672, 0]}, "method": {"name": "r²SCAN+rVV10 supercell at one k-point, searched from several starting structures in PBEsol, corrected for its size, and set against HSE06's band edges", "program": "VASP 6.6.1, with our DFT code for the band edges and the permittivity, and pydefect 0.10.1 for the correction"}, "caution": "Some of these results are doubtful; see the notes after them.", "values": {"stable_charges": null, "transition_levels": null, "formation_energy_with_fermi_level_at_valence_band_top_eV": null, "formation_energy_with_fermi_level_in_mid_gap_eV": null}, "structure": {"cell": {"a": 8.323, "b": 7.209, "c": 6.791}, "sites": [["Hg", "2a", 0, 0.1672, 0], ["Hg", "4b", 0.2497, 0.3333, 0.4999], ["Cd", "2a", 0, 0.8327, 0.4997], ["S", "2a", 0, 0.1641, 0.6231], ["S", "2a", 0, 0.8332, 0.1262], ["S", "4b", 0.2486, 0.6673, 0.6229]], "relaxed_in": "r²SCAN+rVV10", "starting_structure": "a calculated one from the Alexandria database"}, "ground_state": {"method": "r²SCAN+rVV10", "program": "our DFT code", "energy_above_hull_meV_per_atom": 36, "magnetic_order": "none"}, "notes_on_the_results": {"notes": ["Charges from +1 to −1 were calculated, in a supercell of 48 atoms whose images lie 9.9 Å apart. There, at one mean-value k-point, away from Γ, VASP relaxed twelve defect structures with PBEsol, and then, with r²SCAN+rVV10, the best at each charge that the defect held. A relaxation stops, often at its first step in the second functional, once it is predicted to gain under 4 meV more in the first or 8 meV in the second, and that gain is counted. One that runs out of steps may have up to 50 meV left. The size correction (after Kumagai and Oba) uses a static permittivity of 15.6 to 16.8 by axis, from our DFT code's perturbation theory with r²SCAN. That functional gives this crystal a direct gap of only 0.31 eV, so the permittivity is a rough one, from a coarse k-mesh that avoids the points of high symmetry. Of two sites it is on the one that is lowest at a charge of +1, by 0.01 eV in PBEsol. Its other charges were started only there, and on another site its levels may differ.", "The band edges are HSE06's, by our DFT code, 0.9 eV apart. Aligned by the mean electrostatic potential, HSE06's valence-band top lies 0.34 eV below r²SCAN+rVV10's, and its conduction-band bottom 0.29 eV above r²SCAN+rVV10's, whose gap is 0.26 eV with the supercell's settings. These values leave out spin–orbit coupling, which narrows the ground state's gap by 0.04 eV. Unless it is said below, a deep level stays put while those edges move, so its depth changes by that edge's shift.", "The defect's levels aren't settled, since at a charge of −1 the whole cell rearranged. Started from the same rearrangement, the perfect supercell gains nothing that matters in PBEsol, so the rearrangement is the defect's own, and reaches too far for this cell.", "The study goes on without counting those runs of the defect, so none of the numbers below is settled. That leaves no calculated state at a charge of −1, though one there may be stable. It may lie far lower, so any formation energy below may be far too high, and any charge beyond those that were calculated is a guess. As the Fermi level rises through the gap, the defect's charge goes from +1 to 0. (+1/0) is shallow: no deeper state of its electron was found, and a hydrogen-like model with a calculated band mass of 0.076 free-electron masses binds it by under 0.01 eV.", "At a charge of +1, it has 5 S at 2.75 to 3.32 Å, where Hg had 4 S at 2.55 Å, and lies 0.6 Å off the site.", "Formation energy, not settled: 0.53 eV with the Fermi level in mid-gap (0.09 eV at the valence-band top and 0.97 eV at the conduction-band bottom), under the conditions of growth that favour the defect most, with chemical potentials, counted from the elements at 0 K, of −5.62 eV for La and 0.00 eV for Hg, in equilibrium with elemental Hg, solid HgS from the Materials Project and solid La₂S₃ from the Materials Project. These energies put the crystal 36 meV per atom above its competing phases of other formulas, so it is taken as level with them, which narrows the chemical potentials' range or fixes them.", "At a charge of −1 at least one starting structure didn't settle, or rearranged the whole cell, and is left out. Where La has a partly filled d or f shell, its levels are less sure, since r²SCAN misplaces such a shell. At a charge of −1 the extra electrons spread widely from each of the search's usual starting structures that settled in PBEsol, whose conduction band lies too low. So four distorted starting structures were relaxed again at a k-point where that band lies 0.57 eV higher. The lowest structure that kept those electrons localised is the best at that charge back at the usual k-point, but its distortion reaches too far for this cell. A DX centre isn't ruled out.", "These further numbers aren't settled. A state at a charge of −1 isn't counted, since the whole cell rearranged. If it is counted, then by r²SCAN+rVV10's own states, at +1 and −1, the uncounted state at a charge of −1 misses being stable by 0.98 eV.", "With so narrow a gap in r²SCAN the bands are far from parabolic, so the band mass is rough, and so is a shallow level's depth. Only the nearest neighbours are listed, so longer bonds may be left out.", "Another form of this crystal is 1 meV per atom lower, so this one may be unstable to a distortion that this supercell can't hold.", "The remaining notes are on the crystal's structure and ground state.", "In r²SCAN+rVV10, a gap as narrow as this crystal's is often half the real one, or less."], "on_the_method": {"known_error": "Twenty donors' levels were 0.15 eV from measured ones on average, but the seven deeper than 0.1 eV were 0.4 off and the worst 1.4; formation energies were 0.5 eV off for Schottky and Frenkel pairs, nearly all in halides, and a like calculation of neutral oxygen vacancies was 0.8 eV off."}}, "run_times": {"this_property": ["Our DFT code, r²SCAN single point, 2 runs (16 atoms): 17 s (24 k-points) and 50 s (96 k-points) on 4 vCPUs (AMD EPYC).", "Our DFT code, r²SCAN single point with band energies (16 atoms, 72 k-points, bands at 93 k-points): 28 s on 16 vCPUs (AMD EPYC).", "Our DFT code, r²SCAN single point with band energies (16 atoms, 72 k-points, bands at 4 k-points): 35 s on 4 vCPUs (AMD EPYC).", "Our DFT code, HSE06 single point (16 atoms, 54 k-points): 2.0 min on 32 vCPUs (AMD EPYC).", "Our DFT code, r²SCAN single point with band energies (16 atoms, 54 k-points, bands at 4 k-points): 30 s on 4 vCPUs (AMD EPYC).", "Our DFT code, r²SCAN DFPT permittivity and Born charges with their ground state (16 atoms, 24 k-points): 4.3 min on 16 vCPUs (AMD EPYC).", "Our DFT code, r²SCAN DFPT Γ-point phonons with their ground state (16 atoms, 24 k-points): 37 min on 16 vCPUs (AMD EPYC).", "pydefect, finite-size charge corrections, 12 runs: 2 to 3 s each on 4 vCPUs, summing to 26 s.", "Its runs, timed or not, include those on the perfect crystal, and any on an element, but not those behind its hull of competing phases."]}}